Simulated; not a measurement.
{"title": "Diffusion of Pd through Hf, as an interstitial", "series": ["Guests in Hf, between the sites", "Pd in elemental metals, between the sites"], "method": "Plane-wave PAW DFT in our DFT code, in a neutral periodic cell of the ideal crystal, of fixed size, at 0 K, with no zero-point energy or spin–orbit coupling. The learned potential PET-MAD-S 1.6 proposed starting structures, and gives none of the values. r²SCAN relaxed them with quicker settings: a 2×2×2 k-mesh, a smearing of 0.2 eV, coarser grids, larger cores for a host's late metals, and plane waves that fade out around 390 eV. r²SCAN's energies are single points at those structures, on a 5×5×5 mesh (interpolated from a coarser one) with that cutoff at 390 eV and a search for lower electronic and magnetic states, and are extrapolated from a smearing of 0.1 eV to none. PBEsol, RPBE and optB86b-vdW gave single points on the coarse mesh, with spin only where r²SCAN has moments and with those structures stretched to each one's own lattice, and take r²SCAN's correction for the mesh.", "search": "The potential found 6 forms and tried 43 paths between them. r²SCAN then made 13 relaxations, screened the saddles that could matter by single points, and made 48 climbing-image elastic bands, from bent starts. No saddle's vibrations were calculated. The search lets the guest push out a host atom that stays near, but adds no other defect to the ideal crystal. This is diffusion through the perfect lattice, while in a real film grain boundaries are often much faster.", "definitions": "The migration barrier is the highest saddle of the lowest path found on which the guest can travel without end, over the defect's lowest form. The highest saddle over the guest's own element is the solution energy plus the barrier. The guest comes from face-centred cubic Pd. A relaxation volume is by how much the defect would swell the crystal at a fixed shape (which the bulk modulus also assumes), and directions are on the conventional cell's three axes.", "known_errors": "Against measurements, the main method's activation energies, by the lower of both routes, were 24% off on average (0.28 eV, and at worst 56% too low, for Ni in Zr) for 5 fast diffusers in Ti and Zr. Differences between guests in one host were off by 0.26 eV, which is 26% of their mean size, and 6 of the 6 over 0.3 eV had the right sign. That misses our mark for the values. The barrier wasn't checked apart from the other terms. In tests, a final mesh 1.6 times as dense moved 9 barriers by 0.01 eV on average (0.4% of their size, and 0.03 eV at most), and 21 vacancies' formation energies by 0.03 eV on average (1.4% of their size, and 0.13 eV at most). Cells of twice the size moved 14 barriers by 0.09 eV on average (3.0% of their size, and 0.39 eV at most), and 12 vacancies' formation energies by 0.07 eV on average (2.3% of their size, and 0.29 eV at most). VASP in our DFT code's place moved 7 barriers by 0.01 eV on average (0.3% of their size, and 0.02 eV at most), and 4 vacancies' formation energies by 0.01 eV on average (0.3% of their size, and 0.02 eV at most). The search can miss a lower path or form. Of 53 routes that a test searched again, twice as hard and with other potentials, 4 ended with a saddle or a resting form over 0.1 eV lower, and 2 with one that much higher, by up to 23% of the barrier. ", "host": {"name": "Hf", "structure": "hexagonal close-packed", "space_group": "P6_3/mmc (194)", "r²SCAN lattice constants, Å": [3.199, 3.199, 5.047], "r²SCAN bulk modulus, GPa": 110, "supercell": "96 sites, at least 12.79 Å from their images"}, "values": {"migration barrier, eV": {"r²SCAN": 0.03, "PBEsol": 0.03, "RPBE": 0.04, "optB86b-vdW": 0.03}, "solution energy, eV": {"r²SCAN": 1.77, "PBEsol": 1.77, "RPBE": 1.72, "optB86b-vdW": 1.78}, "highest saddle over the guest's own element, eV": {"r²SCAN": 1.8, "PBEsol": 1.8, "RPBE": 1.76, "optB86b-vdW": 1.82}, "highest saddle over the guest on a host's site, eV": {"r²SCAN": 2.26, "PBEsol": 2.4, "RPBE": 2.31, "optB86b-vdW": 2.42}, "directions": "That barrier is for travel within the (0 0 1) plane or any equivalent.", "migration barrier in all three dimensions, eV": {"r²SCAN": 0.07, "PBEsol": 0.09, "RPBE": 0.18, "optB86b-vdW": 0.1}, "agreement": "r²SCAN, PBEsol, RPBE and optB86b-vdW put the migration barrier from 0.03 to 0.04 eV."}, "rates": {"about": "Each is log₁₀ of a rate in s⁻¹, as ν exp(−E/kT) with that functional's energy. ν is 1 THz, the frequency in a sine-shaped well of the limiting hop's r²SCAN height, length and mass. That leaves out the entropy and the number of equivalent hops, which can add two or more decades, and an error of 0.1 eV is 0.75 decades at 400 °C. Where the barrier is under a few kT, this law doesn't hold.", "one interstitial's passages over the highest saddle": {"100 °C": {"r²SCAN": 11.7, "PBEsol": 11.5, "RPBE": 11.5, "optB86b-vdW": 11.6}, "400 °C": {"r²SCAN": 11.8, "PBEsol": 11.8, "RPBE": 11.7, "optB86b-vdW": 11.8}, "800 °C": {"r²SCAN": 11.9, "PBEsol": 11.8, "RPBE": 11.8, "optB86b-vdW": 11.9}}}, "the lowest form, in r²SCAN": {"form": "The guest lies off the sites, 1.36 Å from the nearest. Empty or shared site: Hf (1.4 Å from the guest). An atom of Hf lies off the sites, 2.42 Å from the guest.", "guest's nearest atoms' distances, Å": {"Hf": [2.42, 2.48, 2.51, 2.82, 2.87, 2.95, 3.08]}, "guest's moment, μB": 0.0, "relaxation volume, Å³": 22.0, "atoms around the guest (x y z from it, Å)": "Hf -2.15 0.49 -1.00; Hf 2.36 0.14 -0.74; Hf 0.46 -1.07 2.22; Hf 0.40 -2.74 -0.54; Hf 0.42 2.76 -0.69; Hf -1.22 1.89 1.91; Hf 0.31 -0.80 -2.96; Hf 1.98 1.84 1.90; Hf -2.76 -0.90 1.87"}, "the highest saddle, in r²SCAN": {"on a hop in which": "the guest moves 0.99 Å and an atom of Hf moves 0.85 Å", "guest's nearest atoms' distances, Å": {"Hf": [2.43, 2.5, 2.52, 2.7, 2.74, 3.06, 3.09]}, "guest's moment, μB": 0.0, "relaxation volume, Å³": 22.7, "atoms around the guest (x y z from it, Å)": "Hf -1.16 1.65 1.35; Hf 0.96 -2.14 0.89; Hf -0.98 -1.09 -2.05; Hf 2.42 0.85 0.84; Hf 0.77 1.86 -1.87; Hf -2.39 -1.79 0.66; Hf 2.34 -0.96 -1.77; Hf -2.41 1.76 -1.64; Hf -0.82 -0.90 3.20"}, "path": {"about": "Energies here are r²SCAN's with the quicker settings, over form A, which is the lowest with the final ones. These hops can be repeated without end, and each round advances the guest by 3.2 Å along [1 0 0] on average.", "forms": {"A": {"energy, eV": 0.0, "form": "The guest lies off the sites, 1.36 Å from the nearest. Empty or shared site: Hf (1.4 Å from the guest). An atom of Hf lies off the sites, 2.42 Å from the guest."}, "B": {"energy, eV": 0.02, "form": "The guest lies off the sites, 1.84 Å from the nearest."}}, "hops": [{"from": "A", "to": "B", "in which": "the guest moves 0.99 Å and an atom of Hf moves 0.85 Å", "top, eV": 0.02}, {"from": "B", "to": "B", "in which": "the guest moves 2.7 Å", "top, eV": 0.03}, {"from": "B", "to": "A", "in which": "the guest moves 0.77 Å and an atom of Hf moves 0.73 Å", "top, eV": 0.02}]}, "run_times": ["r²SCAN relaxation of the perfect supercell, in our DFT code (96 atoms): 105 s on 16 vCPUs (AMD EPYC).", "r²SCAN single points at the full cutoff, on the fine mesh with a search for lower electronic states, and on the coarse mesh, in our DFT code (96 atoms): 1,167 s on 32 vCPUs (AMD EPYC).", "single points in PBEsol, RPBE, optB86b-vdW, in our DFT code (96 atoms): 333 s on 8 vCPUs (AMD EPYC).", "relaxations of a reference crystal or molecule in each functional, in our DFT code, 4 runs (1 to 2 atoms): 7 to 14 s each on 8 vCPUs (AMD EPYC, Intel Xeon).", "a search for forms and paths with the learned potential PET-MAD-S 1.6, which only proposes structures (97 atoms): 386 s on 8 vCPUs (Intel Xeon).", "a stretch of the search for the lowest path, which is many r²SCAN relaxations and elastic bands, in our DFT code (97 atoms): 2,014 s on one H100.", "r²SCAN single points at the full cutoff, on the fine mesh with a search for lower electronic states, and on the coarse mesh, in our DFT code, 5 runs (97 atoms): 49 to 64 s each on one H100.", "single points in PBEsol, RPBE, optB86b-vdW, in our DFT code (97 atoms): 43 s on one H100."]}